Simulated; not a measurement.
{"material": "amorphous Ge₃₂Sb₂₇Se₄₁", "nominal_atomic_percent": {"Ge": 32.0, "Sb": 27.0, "Se": 41.0}, "how_its_cells_were_made": "A learned potential (a NEP) cooled 6 melts of about 100 atoms (starting temperature 1200 K) at 0.7 K/ps, under 0.3 GPa, and another, PET-MAD, annealed them. VASP, in r²SCAN+rVV10 without spin, then relaxed each glass's atoms and volume at 0 K. The melts were cooled under a load, which was chosen to bring six trial glasses near their measured densities. So fast a quench leaves more disorder than a real glass has, and the composition may really crystallise or unmix.", "cell": "Number 2 of 6. One cell's values scatter about the glass's.", "atoms_in_the_cell": {"Ge": 33, "Sb": 28, "Se": 42}, "structure": {"method": "A learned potential's quench, last relaxed in r²SCAN+rVV10 by our DFT code.", "cubic_cell_side_angstrom": 14.255, "positions_angstrom": {"Ge": [[2.2, 10.67, 5.74], [12.0, 9.87, 9.97], [2.38, 9.7, 13.63], [4.3, 1.38, 6.7], [3.96, 7.33, 9.18], [5.31, 6.04, 10.76], [0.21, 8.71, 12.76], [13.86, 1.72, 6.95], [3.19, 10.89, 9.23], [8.04, 11.79, 0.28], [5.7, 2.43, 11.83], [10.33, 4.91, 2.91], [11.52, 10.57, 14.0], [2.17, 3.01, 4.96], [4.8, 11.16, 12.94], [8.89, 3.12, 10.17], [8.3, 9.56, 11.34], [6.94, 3.58, 8.61], [7.81, 6.69, 11.12], [0.15, 7.4, 10.67], [10.98, 6.85, 12.78], [7.05, 5.82, 7.46], [1.18, 14.21, 7.61], [2.54, 5.2, 3.65], [1.55, 13.64, 13.57], [5.32, 13.7, 0.88], [13.27, 10.25, 1.62], [1.43, 9.8, 7.9], [13.43, 10.81, 8.11], [12.52, 1.56, 0.62], [7.93, 12.25, 5.32], [8.62, 8.87, 3.28], [11.15, 9.22, 5.26]], "Sb": [[4.61, 3.76, 0.06], [1.4, 7.19, 8.29], [12.48, 7.33, 6.58], [14.09, 7.45, 4.2], [6.33, 10.59, 6.83], [4.97, 5.26, 2.57], [11.84, 1.34, 8.66], [8.44, 3.2, 0.67], [10.16, 1.35, 6.26], [4.52, 13.5, 4.77], [1.69, 3.25, 14.23], [13.96, 1.74, 11.19], [13.34, 4.03, 4.14], [14.17, 12.95, 9.58], [5.38, 8.12, 2.06], [10.84, 13.92, 1.75], [12.64, 4.14, 12.16], [2.47, 8.52, 1.85], [6.4, 3.56, 4.42], [12.6, 1.23, 4.65], [1.42, 0.93, 1.7], [4.6, 10.4, 4.46], [4.13, 1.1, 2.55], [3.9, 6.3, 13.01], [11.01, 5.05, 5.55], [6.49, 0.25, 10.2], [12.39, 11.66, 5.59], [11.31, 4.07, 9.46]], "Se": [[1.25, 11.47, 0.71], [4.67, 12.34, 8.0], [8.99, 0.76, 10.53], [2.16, 2.03, 11.97], [4.55, 9.33, 10.36], [8.87, 8.82, 5.8], [5.15, 7.19, 7.08], [7.57, 14.24, 0.41], [7.73, 4.02, 12.09], [1.54, 6.03, 1.62], [4.27, 13.69, 13.0], [0.66, 5.14, 11.07], [13.09, 10.69, 12.05], [8.74, 6.74, 8.81], [11.95, 7.48, 10.33], [10.38, 12.67, 13.7], [12.99, 7.42, 14.13], [9.27, 2.72, 3.16], [4.86, 3.78, 9.87], [0.23, 10.13, 4.36], [8.67, 11.35, 3.24], [5.23, 11.3, 1.2], [10.53, 2.38, 13.57], [2.04, 12.17, 10.88], [9.86, 10.78, 9.79], [4.28, 3.84, 6.18], [0.77, 3.81, 6.88], [2.22, 7.03, 5.2], [7.04, 14.24, 4.38], [6.65, 1.36, 7.71], [1.55, 13.06, 5.52], [7.68, 5.73, 5.17], [9.85, 12.99, 6.69], [2.97, 1.08, 8.71], [7.26, 11.69, 12.06], [5.94, 7.73, 13.75], [12.36, 4.56, 1.78], [13.07, 0.06, 12.92], [9.72, 9.02, 13.41], [8.86, 5.79, 1.22], [11.18, 8.58, 2.93], [12.8, 12.48, 2.64]]}}, "density": {"method": "The volume that VASP's r²SCAN+rVV10 gave after the learned potential's quench.", "known_error": "It was about 4% under the measured density in 32 chalcogenide glasses and films.", "g_per_cm3": 5.23}, "thermal_conductivity": {"method": "Calculated by the harmonic theory of Allen and Feldman, in r²SCAN+rVV10 without spin, by our plane-wave PAW DFT code. That relaxed the cell's atoms again at its volume, to 0.003 eV/Å, and found its force constants by perturbation theory, at 300 eV and Γ. They were interpolated to 4×4×4 wavevectors, with the long-ranged forces of the Born charges. A mode's diffusivity sums its couplings to the others by the heat flux, and we gave that sum's delta function a Gaussian's standard deviation of 0.37 meV, which is four spacings of the lower half of the modes. The modes have Bose–Einstein statistics, and the structure is frozen at every temperature. Anharmonicity, the long free paths of sound waves, any electrons' heat and a film's interfaces are left out.", "known_error": "It usually reads low, and it failed its check on changes. For about 35 chalcogenide glasses and films at room temperature, it gave a median of about 0.75 of the measured value, and 0.6 to 1.15 for eight in ten. Most bulk selenides read about 0.7, as did Ge₂Sb₂Te₅, the best-measured film, while one laboratory's films and two Te-rich glasses mostly read high. It followed the changes among bulk Ge–Ga–Se glasses, but among like tellurides it did worse than assuming none. Other temperatures are unchecked, and many such glasses soften or crystallise below 600 K.", "at_300_k_w_per_m_k": 0.17, "along_x_y_and_z_at_300_k_w_per_m_k": [0.182, 0.17, 0.156], "by_temperature_w_per_m_k": {"100 K": 0.155, "150 K": 0.164, "200 K": 0.167, "250 K": 0.169, "300 K": 0.17, "400 K": 0.171, "500 K": 0.171, "600 K": 0.171}}, "dielectric_response": {"method": "Perturbation theory in r²SCAN+rVV10 by our DFT code, on one shifted k-point, with the ions' part from the harmonic modes at Γ. One soft mode can dominate that part in a cell.", "known_error": "These weren't checked against measurements, and defect levels in a quenched cell's gap can inflate them. In 99 chalcogenide cells the electronic constant was a median 6% above that of a method in VASP, and the static one 9%. In this cell, the program warned that the k-points may be too few for this response.", "electronic_dielectric_constant": 18.1, "static_dielectric_constant": 30.2, "mean_born_charges_e": {"Ge": 1.86, "Sb": 1.15, "Se": -2.22}}, "run_times": ["r²SCAN+rVV10 relaxation, perturbation theory with a field and Allen–Feldman sums in our DFT code (103 atoms): 1,090 s on 16 vCPUs (AMD EPYC)."]}